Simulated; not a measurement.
{"formula": "KMnF3", "space_group": "Imma", "property": "relaxed structure and formation energy", "method": {"name": "r²SCAN+U (U = 1.7 eV on Mn)", "program": "dft", "known_error": "On oxides and halides with a U in our tests, it missed measured formation enthalpies by 0.03 eV per atom and volumes by 1% on average. Its competing phases and elements may have used any of our builds. Put on one zero, their energies agreed within 0.13 meV per atom in nine of ten, but about one magnetic run in fifty ended in another state."}, "notes": ["A learned potential took the relaxation's first steps, and DFT finished it. No distortion of lower symmetry was looked for, except any that an order of spins or orbitals brings, so the crystal may be unstable against one.", "The hull is built from a list of measured and predicted phases of these elements, in the same method. Most of those were relaxed by a learned potential and then loosely by DFT, which in a few left the potential's cell as it was.", "The energies of the metals with a U, and of O₂, F₂ and Cl₂, each have a shift that is fitted to measured formation enthalpies.", "In our tests on fluorides of Cr and Co, the method favoured the metal's higher valence by about 0.2 eV per metal atom, which bears on the energy above the hull.", "A label such as F1 counts that element's sites, in the structure's order.", "The formation energy is relative to bcc K, Mn's fitted energy and F₂'s fitted energy.", "In our tests on five chlorides and bromides, the gap in r²SCAN with a U was up to 1.5 eV too narrow. We have tested no fluoride, whose gap may be several eV too narrow.", "r²SCAN+U can choose the wrong magnetic order, or give one to a crystal that really has none."], "structure": {"cell": {"a": 5.907, "b": 8.34, "c": 5.954}, "sites": [["K", "4e", 0, 0.25, 0.4973], ["Mn", "4a", 0, 0, 0], ["F", "4e", 0, 0.25, 0.9506], ["F", "8g", 0.25, 0.0259, 0.25]], "relaxed_in": "r²SCAN+U (U = 1.7 eV on Mn)", "before_relaxation": {"source": "a calculated one from the Materials Project", "space_group": "Imma", "cell": {"a": 5.893, "b": 8.32, "c": 5.93}, "sites": [["K", "4e", 0, 0.25, 0.4969], ["Mn", "4a", 0, 0, 0], ["F", "4e", 0, 0.25, 0.9518], ["F", "8g", 0.25, 0.025, 0.25]]}}, "values": {"formation_energy_eV_per_atom": -3.037, "energy_above_hull_meV_per_atom": 0, "band_gap_eV": 4.17, "gap_is_direct": false, "least_direct_gap_eV": 4.26, "density_g_per_cm3": 3.42, "volume_Å3_per_atom": 14.67, "magnetic_order": "antiferromagnetic", "kind_of_order_is_decided_in_this_method": true, "net_moment_μB_per_formula_unit": 0.0, "dimensions_of_bonding": 3, "is_polar": false, "nearest_neighbours_Å": {"Mn–F": 2.11, "K–F": 2.7}, "neighbours": {"K": "12 F at 2.70 to 3.25 Å [KF₁₂ cuboctahedron]", "Mn": "6 F at 2.11 Å [MnF₆ octahedron]", "F1": "2 Mn at 2.11 Å (164° apart) and 4 K (1 at 2.70, 2 at 2.97 and 1 at 3.25 Å)", "F2": "2 Mn at 2.11 Å (168° apart) and 4 K (2 at 2.80 and 2 at 3.12 Å)"}, "shortest_distances_of_other_pairs_Å": {"K–Mn": 3.62}, "lowest_mixture_of_other_formulas": [{"formula": "K4Mn3F10", "space_group": "I4/mmm", "share_of_atoms": 0.85, "formation_energy_eV_per_atom": -3.025, "structure_is_from": "Alexandria"}, {"formula": "MnF2", "space_group": "P4_2/mnm", "share_of_atoms": 0.15, "formation_energy_eV_per_atom": -2.953, "structure_is_from": "the Materials Project"}], "energy_above_that_mixture_meV_per_atom": -22}, "measured": ["Measured on KMnF3 (cubic perovskite, Pm-3m): density 3.409 g/cm³ (298 K, X-ray density).", "Measured on KMnF3 (perovskite, Pm-3m): density 3.38 g/cm³ (X-ray density).", "Measured on KMnF3 (perovskite, Pm-3m): density 3.42 g/cm³.", "Measured on KMnF3 (Pm-3m): volume 14.68 Å³/atom (240 K, diffraction).", "Measured on KMnF3 (Pm-3m): volume 14.65 Å³/atom (293 K, diffraction)."], "notes_on_the_results": {"notes": ["Through its 6 F, Mn shares corners with 6 Mn (Mn–F–Mn 164 to 168°). That count leaves out K.", "Another structure of this formula, one from the Materials Project in space group I4/mcm, is level with the crystal, and has nearly the same volume.", "The relaxed crystal is itself among the listed phases, one from the Materials Project, and the Materials Project or the COD lists a sample in its space group.", "Occupations of the d shells' natural orbitals, out of 1 for each spin, with U = 1.7 eV on Mn: Mn, majority 1.00 × 3, 0.99 × 2 and minority 0.08 × 2, 0.03 × 3.", "The band gap is indirect, from the zone-boundary point k = (0.5, 0.5, 0) to Γ. The least direct gap lies at Γ. Here k is in the reciprocal axes of the conventional cell."]}, "run_times": {"relaxation_and_ground_state": ["The learned potential PET-OMat, first guess at the structure, which DFT may not use (10 atoms): 10 s on 4 vCPUs (AMD EPYC).", "r²SCAN+U single point, 10 runs (spin-polarised): from 7 s (10 atoms, 48 k-points, light settings) to 18 s (10 atoms, 300 k-points) on 4 vCPUs (AMD EPYC), summing to 1.8 min.", "r²SCAN+U single point (10 atoms, 300 k-points, spin-polarised): 17 s on 16 vCPUs (AMD EPYC).", "r²SCAN+U relaxation (10 atoms, 4×4×4 k-mesh, spin-polarised, 5 steps): 21 s on 4 vCPUs (AMD EPYC).", "r²SCAN+U single point with band energies, 2 runs (10 atoms, 300 k-points, spin-polarised): 11 s (bands at 49 k-points) and 15 s (bands at 135 k-points) on 16 vCPUs (AMD EPYC).", "Together these used 21 vCPU-minutes."]}}